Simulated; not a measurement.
{"material": "amorphous Ta₀.₇Zr₀.₃O₂.₃₅ on SiGe", "family": "amorphous insulators on silicon, germanium and other cubic channels", "design": {"channel": "SiGe", "host": "Ta", "guest": "Zr", "share": 0.3, "nitrogen": 0}, "what": "one periodic stack of amorphous Ta₀.₇Zr₀.₃O₂.₃₅ and SiGe(001), with two interfaces", "formula": "Ta24Zr10Ge44O96Si44", "method": "A stack is periodic, with two abrupt interfaces on SiGe(001), and has no native oxide, interlayer, hydrogen or fixed charge. The insulator has just enough extra anions to take the electrons of the faces' cut bonds. The channel is an unstrained, ordered cell of eight atoms, and not a random alloy. The insulator was melted and quenched between the faces by the learned potential PET-MAD, with every mass set to 25 u, under restraints that keep the channel whole, its back bonds free of anions, the anions apart and the film unpolarised. Then r²SCAN relaxed it for up to about eight steps at one k-point, with the channel's inner planes held, and lined up the two sides by the potentials at their atoms. The insulator's edges are medians over 6 cells of the glass alone, which PET-MAD quenched and r²SCAN relaxed. They are from PBE0 with 1/ε∞ of exact exchange, in one snapshot of PET-MAD's zero-point and 300 K vibrations. The channel's edges are HSE06's at r²SCAN's lattice, with the valence edge raised as spin–orbit coupling raises r²SCAN's. The code is our DFT code, but for the channel's lattice and spin–orbit shift and the glass's ε∞, which are VASP's.", "check_against_measurements": {"summary": "This method failed its check, against internal photoemission from one group on 12 channels and photoemission from seven groups on silicon. Between channels, a change in the insulator's conduction edge over the channel's valence edge was 0.68 eV off (root mean square), where 0.5 was allowed and predicting no change gives 0.70. A change of insulator was 0.69 eV off for electrons, against 0.64, and 0.87 for holes, against 0.92. Without silica, both were about twice as far off as predicting no change. Against internal photoemission, the conduction edges of insulators other than silica lay 0.5 eV too low on silicon, on average, and 0.5 eV too high on germanium. Barriers for holes were 0.7 eV too high on average, and Al₂O₃'s and HfO₂'s on silicon 0.9 to 2.3 eV too high. Nine of the alloy channels weren't compared, SiGe among them. The channel's gap, which the barrier for electrons subtracts, is unchecked, as are the density, the permittivity and the bonds.", "properties": {}}, "caveats": ["The potential feels no long-range field, and it sets where the ions near the interface end up, and so the interface's dipole. Melting eight pairs again in r²SCAN moved their mean barriers by up to 0.7 eV, and the standard errors leave that out.", "A stack has a gap if r²SCAN gives it over 0.3 eV at its one k-point. The others are averaged in, and the mean is unsound if they are the majority.", "By our own rule, a cell is partly crystallised if its cations' strongest Bragg peak is over half a perfect crystal's. Glassy ones have 0.15 to 0.4 of it, and some lie between.", "The hybrid's gaps of these glasses can miss those of real films by about 2 eV either way. Silica's is 9.9 eV against a measured 8.9 (Afanas'ev and Stesmans, 2000)."], "this_stack": {"electron_barrier_ev": 1.373, "hole_barrier_ev": 3.283, "r2scan_gap_at_one_k_point_ev": 1.134}, "mean_of_all_stacks": {"electron_barrier_ev": 1.213, "hole_barrier_ev": 3.449, "percent_with_a_gap": 100.0}, "partly_crystallised": false, "strongest_bragg_peak_of_the_cations": 0.213, "mean_atom_of_the_channel_faces": {"bonds_to_insulator_anions": 2.0, "bonds_to_insulator_cations": 0.0, "bonds_along_the_face": 0.0, "share_with_under_four_bonds": 0.0}, "largest_force_left_ev_angstrom": 0.123, "quench_ps": 13.8, "structure_from_learned_potential": {"lattice_angstrom": [[11.106, 0.0, 0.0], [0.0, 11.106, 0.0], [0.0, 0.0, 31.593]], "sites_fractional": [["Si", 0.9926, 0.9812, 0.4428], ["Ge", 0.2462, 0.2605, 0.4311], ["Si", 0.9979, 0.4766, 0.4376], ["Ge", 0.2623, 0.7643, 0.4351], ["Si", 0.4673, 0.9772, 0.4417], ["Ge", 0.7688, 0.2902, 0.4445], ["Si", 0.4693, 0.4571, 0.4423], ["Ge", 0.772, 0.7807, 0.4403], ["Si", 0.1155, 0.3762, 0.388], ["Ge", 0.3798, 0.1208, 0.3949], ["Si", 0.1167, 0.876, 0.3941], ["Ge", 0.39, 0.6206, 0.3983], ["Si", 0.6199, 0.3766, 0.3966], ["Ge", 0.8802, 0.1289, 0.4021], ["Si", 0.6165, 0.8795, 0.3983], ["Ge", 0.8839, 0.6264, 0.3991], ["Si", 0.9958, 0.244, 0.3507], ["Ge", 0.2464, 0.0006, 0.3516], ["Si", 0.0007, 0.7474, 0.3515], ["Ge", 0.2515, 0.5064, 0.3517], ["Si", 0.5044, 0.2482, 0.352], ["Ge", 0.7464, 0.0061, 0.3552], ["Si", 0.5065, 0.7495, 0.3528], ["Ge", 0.7474, 0.5055, 0.3538], ["Si", 0.1223, 0.125, 0.3076], ["Ge", 0.3778, 0.375, 0.3076], ["Si", 0.1223, 0.625, 0.3076], ["Ge", 0.3778, 0.875, 0.3076], ["Si", 0.6223, 0.125, 0.3076], ["Ge", 0.8778, 0.375, 0.3076], ["Si", 0.6223, 0.625, 0.3076], ["Ge", 0.8778, 0.875, 0.3076], ["Si", 0.0027, 0.0, 0.2637], ["Ge", 0.2472, 0.25, 0.2637], ["Si", 0.0027, 0.5, 0.2637], ["Ge", 0.2472, 0.75, 0.2637], ["Si", 0.5027, 0.0, 0.2637], ["Ge", 0.7472, 0.25, 0.2637], ["Si", 0.5027, 0.5, 0.2637], ["Ge", 0.7472, 0.75, 0.2637], ["Si", 0.1223, 0.375, 0.2197], ["Ge", 0.3778, 0.125, 0.2197], ["Si", 0.1223, 0.875, 0.2197], ["Ge", 0.3778, 0.625, 0.2197], ["Si", 0.6223, 0.375, 0.2197], ["Ge", 0.8778, 0.125, 0.2197], ["Si", 0.6223, 0.875, 0.2197], ["Ge", 0.8778, 0.625, 0.2197], ["Si", 0.0027, 0.25, 0.1758], ["Ge", 0.2472, 0.0, 0.1758], ["Si", 0.0027, 0.75, 0.1758], ["Ge", 0.2472, 0.5, 0.1758], ["Si", 0.5027, 0.25, 0.1758], ["Ge", 0.7472, 0.0, 0.1758], ["Si", 0.5027, 0.75, 0.1758], ["Ge", 0.7472, 0.5, 0.1758], ["Si", 0.1223, 0.125, 0.1318], ["Ge", 0.3778, 0.375, 0.1318], ["Si", 0.1223, 0.625, 0.1318], ["Ge", 0.3778, 0.875, 0.1318], ["Si", 0.6223, 0.125, 0.1318], ["Ge", 0.8778, 0.375, 0.1318], ["Si", 0.6223, 0.625, 0.1318], ["Ge", 0.8778, 0.875, 0.1318], ["Si", 0.0032, 0.0038, 0.0882], ["Ge", 0.2485, 0.2487, 0.0845], ["Si", 0.0079, 0.4996, 0.0886], ["Ge", 0.2465, 0.7467, 0.0856], ["Si", 0.4982, 0.0106, 0.0901], ["Ge", 0.7449, 0.2476, 0.0868], ["Si", 0.4991, 0.5037, 0.0863], ["Ge", 0.7464, 0.7479, 0.0888], ["Si", 0.1208, 0.3793, 0.0413], ["Ge", 0.3934, 0.1333, 0.0398], ["Si", 0.122, 0.8813, 0.0443], ["Ge", 0.383, 0.6305, 0.0386], ["Si", 0.6129, 0.3703, 0.0436], ["Ge", 0.8824, 0.1285, 0.0432], ["Si", 0.6166, 0.8828, 0.0512], ["Ge", 0.8872, 0.6281, 0.0469], ["Si", 0.9761, 0.2763, 0.9995], ["Ge", 0.2746, 0.9864, 0.0019], ["Si", 0.978, 0.7773, 0.0033], ["Ge", 0.2702, 0.4797, 0.9946], ["Si", 0.4924, 0.2759, 0.989], ["Ge", 0.7578, 0.9823, 0.0051], ["Si", 0.4899, 0.79, 0.0022], ["Ge", 0.7653, 0.4822, 0.0093], ["O", 0.0647, 0.8071, 0.642], ["O", 0.5516, 0.2458, 0.9426], ["Ta", 0.026, 0.7957, 0.905], ["O", 0.3969, 0.058, 0.7071], ["Ta", 0.6335, 0.7519, 0.541], ["Ta", 0.6302, 0.7206, 0.8345], ["O", 0.5942, 0.7554, 0.9698], ["O", 0.3528, 0.2867, 0.7044], ["O", 0.734, 0.7582, 0.4934], ["O", 0.5396, 0.8475, 0.8084], ["Ta", 0.8721, 0.6885, 0.6866], ["Zr", 0.6252, 0.3769, 0.6366], ["O", 0.7077, 0.7113, 0.6917], ["Ta", 0.1027, 0.1087, 0.9155], ["O", 0.3627, 0.2788, 0.8066], ["O", 0.4786, 0.7772, 0.7253], ["Ta", 0.2801, 0.4403, 0.7059], ["O", 0.0219, 0.9947, 0.774], ["O", 0.5466, 0.5877, 0.818], ["Ta", 0.1315, 0.4595, 0.8947], ["O", 0.2461, 0.2044, 0.6299], ["O", 0.9427, 0.5916, 0.5356], ["Zr", 0.3888, 0.5632, 0.6128], ["O", 0.3769, 0.5778, 0.6834], ["O", 0.0492, 0.7297, 0.9618], ["O", 0.2584, 0.4375, 0.6366], ["O", 0.5195, 0.2362, 0.6497], ["O", 0.516, 0.0365, 0.4846], ["O", 0.5386, 0.2872, 0.7578], ["Ta", 0.4892, 0.0592, 0.5465], ["Ta", 0.1591, 0.1106, 0.5264], ["O", 0.5479, 0.3527, 0.8534], ["O", 0.4929, 0.6807, 0.5731], ["O", 0.8994, 0.5979, 0.6379], ["O", 0.1016, 0.4594, 0.5716], ["O", 0.1765, 0.2976, 0.8829], ["O", 0.1954, 0.7635, 0.8881], ["O", 0.9227, 0.244, 0.7326], ["Ta", 0.1691, 0.6952, 0.8345], ["O", 0.3323, 0.8725, 0.5538], ["O", 0.0961, 0.2266, 0.5628], ["O", 0.3824, 0.8753, 0.9838], ["Ta", 0.1222, 0.9057, 0.6874], ["O", 0.5626, 0.206, 0.5505], ["Ta", 0.4107, 0.1738, 0.7558], ["O", 0.7285, 0.1661, 0.8335], ["O", 0.5932, 0.9152, 0.5517], ["O", 0.969, 0.4095, 0.864], ["O", 0.9659, 0.152, 0.8805], ["O", 0.998, 0.4731, 0.9375], ["O", 0.0887, 0.5198, 0.4746], ["O", 0.7735, 0.3028, 0.8979], ["O", 0.3261, 0.1061, 0.5335], ["O", 0.7363, 0.3902, 0.5855], ["O", 0.3328, 0.4788, 0.7604], ["O", 0.8557, 0.3565, 0.9858], ["Zr", 0.702, 0.8323, 0.9246], ["Ta", 0.6458, 0.0102, 0.8185], ["O", 0.5963, 0.7119, 0.8901], ["O", 0.8599, 0.7657, 0.9076], ["O", 0.7003, 0.9981, 0.9533], ["Zr", 0.926, 0.3937, 0.6988], ["O", 0.709, 0.3052, 0.4961], ["Ta", 0.5428, 0.6379, 0.7014], ["O", 0.2224, 0.5347, 0.8484], ["O", 0.2098, 0.1848, 0.7532], ["O", 0.4962, 0.4197, 0.5828], ["O", 0.1305, 0.9848, 0.5673], ["O", 0.4959, 0.7326, 0.4957], ["Ta", 0.1146, 0.5842, 0.5307], ["O", 0.2269, 0.8636, 0.7298], ["O", 0.057, 0.0613, 0.6923], ["Zr", 0.2189, 0.1845, 0.8256], ["O", 0.3815, 0.3674, 0.9832], ["O", 0.2052, 0.0649, 0.8706], ["O", 0.7477, 0.7283, 0.5847], ["O", 0.5712, 0.5255, 0.7405], ["Ta", 0.9062, 0.5579, 0.8262], ["O", 0.5408, 0.0544, 0.7726], ["Zr", 0.9293, 0.8409, 0.7864], ["O", 0.3491, 0.3784, 0.4427], ["O", 0.115, 0.4321, 0.7116], ["O", 0.7987, 0.6986, 0.81], ["O", 0.2308, 0.503, 0.9403], ["O", 0.7352, 0.5304, 0.956], ["O", 0.0598, 0.0218, 0.4856], ["O", 0.676, 0.5546, 0.5364], ["O", 0.861, 0.4236, 0.7966], ["Ta", 0.84, 0.4522, 0.9179], ["O", 0.2232, 0.0629, 0.9571], ["O", 0.7819, 0.9458, 0.7888], ["O", 0.5107, 0.4543, 0.4914], ["O", 0.0269, 0.8332, 0.8406], ["O", 0.0268, 0.617, 0.8739], ["O", 0.1826, 0.2236, 0.4798], ["Zr", 0.8212, 0.5661, 0.5781], ["O", 0.6943, 0.9026, 0.864], ["Ta", 0.6102, 0.2316, 0.884], ["Zr", 0.8928, 0.2557, 0.8383], ["O", 0.5665, 0.5507, 0.6458], ["O", 0.7604, 0.3821, 0.6761], ["O", 0.961, 0.8137, 0.7179], ["O", 0.3282, 0.046, 0.7941], ["O", 0.2399, 0.9538, 0.6475], ["O", 0.8927, 0.3896, 0.4548], ["O", 0.8573, 0.855, 0.9906], ["O", 0.0286, 0.9563, 0.9237], ["O", 0.7871, 0.5491, 0.8726], ["Ta", 0.3861, 0.1336, 0.6522], ["O", 0.0294, 0.6508, 0.7939], ["O", 0.8857, 0.8885, 0.453], ["O", 0.2327, 0.7045, 0.4876], ["O", 0.4443, 0.0441, 0.607], ["O", 0.8946, 0.5665, 0.7231], ["O", 0.1171, 0.736, 0.5585], ["Ta", 0.3646, 0.723, 0.5308], ["O", 0.0394, 0.2224, 0.9584], ["O", 0.3517, 0.8915, 0.4519], ["O", 0.0448, 0.2207, 0.8053], ["O", 0.2939, 0.5677, 0.5497], ["O", 0.2961, 0.7187, 0.6164], ["O", 0.2913, 0.7676, 0.8033], ["Ta", 0.0499, 0.1396, 0.7467], ["Zr", 0.3829, 0.8856, 0.7665], ["Ta", 0.1912, 0.8466, 0.5976], ["O", 0.5388, 0.0914, 0.8643], ["Ta", 0.6095, 0.391, 0.5362], ["O", 0.0043, 0.3317, 0.6439], ["Zr", 0.4839, 0.4275, 0.7926], ["Ta", 0.1367, 0.3308, 0.6098]]}, "structure_after_r2scan": {"lattice_angstrom": [[11.106, 0.0, 0.0], [0.0, 11.106, 0.0], [0.0, 0.0, 31.593]], "sites_fractional": [["Si", 0.9936, 0.9809, 0.4384], ["Ge", 0.2532, 0.2637, 0.43], ["Si", 0.9967, 0.4773, 0.4352], ["Ge", 0.2652, 0.763, 0.4337], ["Si", 0.4722, 0.9716, 0.441], ["Ge", 0.7745, 0.2883, 0.4415], ["Si", 0.475, 0.4554, 0.4405], ["Ge", 0.7768, 0.7787, 0.4385], ["Si", 0.1183, 0.3742, 0.388], ["Ge", 0.3835, 0.12, 0.3958], ["Si", 0.1198, 0.8731, 0.393], ["Ge", 0.392, 0.6196, 0.3978], ["Si", 0.6232, 0.3736, 0.3953], ["Ge", 0.8836, 0.1306, 0.4002], ["Si", 0.6194, 0.8754, 0.398], ["Ge", 0.8845, 0.6265, 0.3976], ["Si", 0.9976, 0.2458, 0.3496], ["Ge", 0.2488, 0.001, 0.3513], ["Si", 0.0017, 0.7474, 0.3504], ["Ge", 0.2521, 0.5056, 0.3512], ["Si", 0.5046, 0.2472, 0.3513], ["Ge", 0.7474, 0.0051, 0.3545], ["Si", 0.5066, 0.7494, 0.352], ["Ge", 0.7479, 0.5047, 0.3528], ["Si", 0.1223, 0.125, 0.3076], ["Ge", 0.3778, 0.375, 0.3076], ["Si", 0.1223, 0.625, 0.3076], ["Ge", 0.3778, 0.875, 0.3076], ["Si", 0.6223, 0.125, 0.3076], ["Ge", 0.8778, 0.375, 0.3076], ["Si", 0.6223, 0.625, 0.3076], ["Ge", 0.8778, 0.875, 0.3076], ["Si", 0.0027, 0.0, 0.2637], ["Ge", 0.2472, 0.25, 0.2637], ["Si", 0.0027, 0.5, 0.2637], ["Ge", 0.2472, 0.75, 0.2637], ["Si", 0.5027, 0.0, 0.2637], ["Ge", 0.7472, 0.25, 0.2637], ["Si", 0.5027, 0.5, 0.2637], ["Ge", 0.7472, 0.75, 0.2637], ["Si", 0.1223, 0.375, 0.2197], ["Ge", 0.3778, 0.125, 0.2197], ["Si", 0.1223, 0.875, 0.2197], ["Ge", 0.3778, 0.625, 0.2197], ["Si", 0.6223, 0.375, 0.2197], ["Ge", 0.8778, 0.125, 0.2197], ["Si", 0.6223, 0.875, 0.2197], ["Ge", 0.8778, 0.625, 0.2197], ["Si", 0.0027, 0.25, 0.1758], ["Ge", 0.2472, 0.0, 0.1758], ["Si", 0.0027, 0.75, 0.1758], ["Ge", 0.2472, 0.5, 0.1758], ["Si", 0.5027, 0.25, 0.1758], ["Ge", 0.7472, 0.0, 0.1758], ["Si", 0.5027, 0.75, 0.1758], ["Ge", 0.7472, 0.5, 0.1758], ["Si", 0.1223, 0.125, 0.1318], ["Ge", 0.3778, 0.375, 0.1318], ["Si", 0.1223, 0.625, 0.1318], ["Ge", 0.3778, 0.875, 0.1318], ["Si", 0.6223, 0.125, 0.1318], ["Ge", 0.8778, 0.375, 0.1318], ["Si", 0.6223, 0.625, 0.1318], ["Ge", 0.8778, 0.875, 0.1318], ["Si", 0.0028, 0.0028, 0.0884], ["Ge", 0.2487, 0.2481, 0.085], ["Si", 0.0079, 0.4982, 0.0888], ["Ge", 0.2472, 0.7457, 0.0862], ["Si", 0.4998, 0.0086, 0.09], ["Ge", 0.7453, 0.2461, 0.0874], ["Si", 0.4982, 0.5024, 0.0866], ["Ge", 0.7467, 0.7471, 0.0892], ["Si", 0.1181, 0.3747, 0.0412], ["Ge", 0.3908, 0.1297, 0.0399], ["Si", 0.1218, 0.8787, 0.0449], ["Ge", 0.3795, 0.6266, 0.0385], ["Si", 0.6112, 0.3668, 0.0442], ["Ge", 0.8786, 0.1239, 0.043], ["Si", 0.6159, 0.8789, 0.051], ["Ge", 0.8852, 0.6246, 0.0469], ["Si", 0.9735, 0.2704, 0.0], ["Ge", 0.2728, 0.9824, 0.0023], ["Si", 0.9777, 0.7741, 0.0049], ["Ge", 0.2663, 0.4748, 0.9956], ["Si", 0.4883, 0.2732, 0.9909], ["Ge", 0.7553, 0.9766, 0.0046], ["Si", 0.4863, 0.7859, 0.0034], ["Ge", 0.7626, 0.4781, 0.0108], ["O", 0.0067, 0.7539, 0.6552], ["O", 0.5468, 0.2406, 0.9444], ["Ta", 0.0214, 0.7886, 0.9068], ["O", 0.3933, 0.0468, 0.7043], ["Ta", 0.6571, 0.7454, 0.5404], ["Ta", 0.6148, 0.7158, 0.8343], ["O", 0.5875, 0.7469, 0.9702], ["O", 0.3533, 0.2741, 0.7004], ["O", 0.7582, 0.751, 0.4932], ["O", 0.5212, 0.8451, 0.8093], ["Ta", 0.8737, 0.6761, 0.686], ["Zr", 0.6354, 0.3649, 0.6349], ["O", 0.7059, 0.7028, 0.6904], ["Ta", 0.1019, 0.1032, 0.9154], ["O", 0.3517, 0.2674, 0.8043], ["O", 0.4719, 0.7643, 0.7261], ["Ta", 0.2859, 0.4326, 0.701], ["O", 0.9996, 0.9961, 0.7775], ["O", 0.5332, 0.5823, 0.8163], ["Ta", 0.1263, 0.449, 0.8957], ["O", 0.2496, 0.1871, 0.6277], ["O", 0.9703, 0.5643, 0.5415], ["Zr", 0.4045, 0.5511, 0.6093], ["O", 0.3813, 0.5693, 0.6798], ["O", 0.0467, 0.7234, 0.9632], ["O", 0.2748, 0.4236, 0.6305], ["O", 0.529, 0.225, 0.6472], ["O", 0.5246, 0.0254, 0.4846], ["O", 0.5284, 0.282, 0.7564], ["Ta", 0.4972, 0.0475, 0.5456], ["Ta", 0.1679, 0.1013, 0.5215], ["O", 0.5366, 0.3441, 0.8538], ["O", 0.5134, 0.6709, 0.5685], ["O", 0.8788, 0.5524, 0.6421], ["O", 0.1488, 0.4263, 0.5572], ["O", 0.1696, 0.2856, 0.8835], ["O", 0.189, 0.7531, 0.8885], ["O", 0.9386, 0.2502, 0.7247], ["Ta", 0.1578, 0.683, 0.8355], ["O", 0.3586, 0.8622, 0.5492], ["O", 0.0961, 0.2009, 0.5612], ["O", 0.3799, 0.871, 0.9842], ["Ta", 0.0885, 0.872, 0.6903], ["O", 0.5714, 0.192, 0.5508], ["Ta", 0.4041, 0.164, 0.7541], ["O", 0.7184, 0.1564, 0.8359], ["O", 0.6096, 0.9056, 0.5515], ["O", 0.9639, 0.3991, 0.8653], ["O", 0.9624, 0.1403, 0.8797], ["O", 0.996, 0.4615, 0.9392], ["O", 0.091, 0.5283, 0.4704], ["O", 0.7663, 0.2941, 0.8986], ["O", 0.3362, 0.0995, 0.5313], ["O", 0.745, 0.3748, 0.5832], ["O", 0.3291, 0.4663, 0.7568], ["O", 0.8518, 0.3498, 0.9866], ["Zr", 0.6925, 0.821, 0.9246], ["Ta", 0.6286, 0.0044, 0.8204], ["O", 0.5862, 0.6989, 0.8899], ["O", 0.8543, 0.7626, 0.9086], ["O", 0.6962, 0.9867, 0.9526], ["Zr", 0.9318, 0.398, 0.6882], ["O", 0.7112, 0.2879, 0.4933], ["Ta", 0.5452, 0.6307, 0.7007], ["O", 0.2137, 0.5229, 0.8486], ["O", 0.2022, 0.1723, 0.7495], ["O", 0.5078, 0.4105, 0.5792], ["O", 0.1492, 0.9627, 0.5579], ["O", 0.5243, 0.7234, 0.4906], ["Ta", 0.1365, 0.5725, 0.5271], ["O", 0.2104, 0.8464, 0.7283], ["O", 0.0357, 0.0317, 0.694], ["Zr", 0.2082, 0.1722, 0.8236], ["O", 0.377, 0.3628, 0.9835], ["O", 0.2, 0.0557, 0.8692], ["O", 0.7692, 0.7144, 0.5836], ["O", 0.5696, 0.5179, 0.7397], ["Ta", 0.894, 0.5476, 0.8289], ["O", 0.533, 0.0539, 0.7725], ["Zr", 0.9125, 0.8408, 0.7906], ["O", 0.3503, 0.3837, 0.445], ["O", 0.1224, 0.4343, 0.7022], ["O", 0.7844, 0.6903, 0.813], ["O", 0.2267, 0.4942, 0.9408], ["O", 0.7317, 0.5239, 0.9576], ["O", 0.0649, 0.0199, 0.4806], ["O", 0.6964, 0.5417, 0.5338], ["O", 0.8409, 0.4128, 0.8014], ["Ta", 0.8366, 0.4406, 0.9207], ["O", 0.2221, 0.0566, 0.9564], ["O", 0.7625, 0.9405, 0.7902], ["O", 0.5246, 0.454, 0.489], ["O", 0.0196, 0.8227, 0.8424], ["O", 0.0196, 0.607, 0.8763], ["O", 0.1907, 0.2226, 0.4788], ["Zr", 0.834, 0.5466, 0.5784], ["O", 0.6785, 0.8922, 0.8645], ["Ta", 0.6013, 0.2261, 0.8853], ["Zr", 0.8849, 0.2455, 0.8393], ["O", 0.574, 0.5375, 0.6447], ["O", 0.7621, 0.3539, 0.6756], ["O", 0.9418, 0.802, 0.7274], ["O", 0.3181, 0.0335, 0.7913], ["O", 0.1905, 0.907, 0.6432], ["O", 0.893, 0.3922, 0.455], ["O", 0.8593, 0.8529, 0.9917], ["O", 0.0275, 0.9499, 0.9242], ["O", 0.7828, 0.541, 0.8768], ["Ta", 0.394, 0.129, 0.6513], ["O", 0.0188, 0.6363, 0.7969], ["O", 0.8826, 0.8945, 0.4496], ["O", 0.2446, 0.6988, 0.4872], ["O", 0.4402, 0.0285, 0.6067], ["O", 0.905, 0.5533, 0.7226], ["O", 0.1309, 0.717, 0.5624], ["Ta", 0.3925, 0.7117, 0.5243], ["O", 0.0324, 0.2131, 0.9584], ["O", 0.3575, 0.8854, 0.4531], ["O", 0.036, 0.2164, 0.803], ["O", 0.3176, 0.5634, 0.5452], ["O", 0.3222, 0.7119, 0.6131], ["O", 0.2785, 0.7536, 0.8024], ["Ta", 0.041, 0.1318, 0.7445], ["Zr", 0.3671, 0.8693, 0.7659], ["Ta", 0.2216, 0.8363, 0.5894], ["O", 0.5267, 0.086, 0.866], ["Ta", 0.6219, 0.3832, 0.5332], ["O", 0.0141, 0.3393, 0.6323], ["Zr", 0.475, 0.4188, 0.7922], ["Ta", 0.1523, 0.3157, 0.603]]}, "definitions": "The barrier for holes is the channel's valence edge less the insulator's, and that for electrons is the insulator's conduction edge less the channel's. By our own rule, the glass's valence edge passes over one filled level for every 20 anions, which in oxides usually puts it 0.2 to 0.7 eV under the highest, and with nitrogen can put it further. Its conduction edge passes over up to as many empty levels that are spread over fewer than ten atoms.", "run_times": ["r²SCAN and HSE06 on the channel's crystal in our DFT code (8 atoms): 40 s on 16 vCPUs (AMD EPYC).", "melt, quench and vibrations of the glass with PET-MAD, 6 runs (97 atoms): 1,960 to 2,048 s each on 4 vCPUs (AMD EPYC).", "r²SCAN relaxation of the glass in our DFT code, 6 runs (97 atoms): 258 to 1,275 s each on 16 vCPUs (AMD EPYC, Intel Xeon).", "levels of the glass in our DFT code, once with HSE06 and twice with dielectric-dependent PBE0, 6 runs (97 atoms): 197 to 772 s each on 16 vCPUs (AMD EPYC, Intel Xeon).", "melt and quench of the insulator on the channel with PET-MAD, 10 runs (218 atoms): 694 to 1,165 s each on 16 vCPUs (AMD EPYC, Intel Xeon).", "r²SCAN relaxation of the stack in our DFT code, 10 runs (218 atoms): 186 to 633 s each on 16 vCPUs (AMD EPYC, Intel Xeon)."]}